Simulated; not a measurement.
{"formula": "Na5Hf2F13", "space_group": "C2/m", "property": "point defect", "of": {"defect": "Nb on Hf's site"}, "method": {"name": "r²SCAN supercell at one k-point, searched from several starting structures in PBEsol, relaxed in VASP, given its energies by single points in our DFT code, corrected for its size, and set against HSE06's band edges", "program": "VASP 6.6.1 for the supercells' structures, with our DFT code for their energies, our DFT code for the band edges and the permittivity, and pydefect 0.10.1 for the correction", "known_error": "Twenty donors' levels were 0.15 eV from measured ones on average, but the seven deeper than 0.1 eV were 0.4 off and the worst 1.4; formation energies were 0.5 eV off for Schottky and Frenkel pairs, nearly all in halides, and a like calculation of neutral oxygen vacancies was 0.8 eV off. All those tests but the oxygen vacancies' had VASP's energies for the supercells, and not our DFT code's. The cells weren't relaxed again in our DFT code, which would usually change the energies only slightly. A capture's relaxation and emission peak are more sensitive to that."}, "notes": ["Charges from +1 to −1 were calculated, in a supercell of 60 atoms whose images lie 9.9 Å apart. There, at one mean-value k-point, away from Γ, VASP relaxed twelve defect structures with PBEsol, and then, with r²SCAN, the best at each charge that the defect held. A relaxation stops, often at its first step in the second functional, once it is predicted to gain under 4 meV more in the first or 8 meV in the second, and that gain is counted. One that runs out of steps may have up to 50 meV left. The size correction (after Kumagai and Oba) uses a static permittivity of 5.8 to 6.8 by axis.", "Where Nb has a partly filled d or f shell, its levels are less sure, since r²SCAN misplaces such a shell.", "Each charge's spin was chosen at a k-point that splits degenerate levels, and in PBEsol unless another came close there, so a higher one may be the true one. Only the nearest neighbours are listed, so longer bonds may be left out. HSE06 often makes so wide a gap too narrow, by a few tenths of an eV or, in the widest, by over 2 eV, so levels may lie further from one edge or both than is given, and one just inside the true gap may be missed. The edges' error also passes into the formation energies of charged states, and of those with a shallow or localised carrier.", "The remaining notes are on the crystal's structure and ground state.", "The gap of a halide in r²SCAN is typically 25 to 35% too narrow, by our tests."], "caution": "Some of these results are doubtful; see the notes after them.", "values": {"host_band_gap_eV": 9.02, "stable_charges": [1, 0, -1], "transition_levels": [{"charges": "+1/0", "above_valence_band_eV": 5.5, "below_conduction_band_eV": 3.52}, {"charges": "0/-1", "above_valence_band_eV": 7.12, "below_conduction_band_eV": 1.9}], "formation_energy_with_fermi_level_at_valence_band_top_eV": {"+1": -5.45, "0": 0.05, "-1": 7.17}, "formation_energy_with_fermi_level_in_mid_gap_eV": -0.94, "growth_for_these_energies": {"favours_the_defect": "most", "chemical_potentials_from_elements_at_0_K_eV": {"Nb": 0.0, "Hf": -4.13}, "in_equilibrium_with": ["elemental Nb", "solid NaF from the Materials Project", "solid Na₃NbF₈ (structure by analogy)"]}, "unpaired_electrons": {"+1": 0, "0": 1, "-1": 2}, "capture_of_a_carrier": {"charge_before": 0, "captures": "hole", "zero_phonon_line_eV": 5.5, "relaxation_energy_eV": 1.61, "mean_phonon_energy_meV": 61, "huang_rhys_factor": 26.5, "classical_barrier_to_nonradiative_capture_eV": 2.34, "emission_peak_if_radiative_eV": 3.89, "emission_width_at_300_K_eV": 0.81}}, "structure": {"cell": {"a": 11.526, "b": 5.476, "c": 8.376, "beta": 97.25}, "sites": [["Na", "2a", 0, 0, 0], ["Na", "4i", 0.164, 0, 0.4278], ["Na", "4i", 0.2777, 0, 0.8456], ["Hf", "4i", 0.4268, 0, 0.2558], ["F", "2d", 0, 0.5, 0.5], ["F", "8j", 0.0619, 0.2618, 0.2498], ["F", "8j", 0.1337, 0.2741, 0.9303], ["F", "8j", 0.1814, 0.2624, 0.6429]], "relaxed_in": "r²SCAN", "starting_structure": "a measured one from the Crystallography Open Database"}, "ground_state": {"method": "r²SCAN", "program": "our DFT code", "energy_above_hull_meV_per_atom": 0, "magnetic_order": "none"}, "notes_on_the_results": {"notes": ["Aligned by the mean electrostatic potential, HSE06's valence-band top lies 1.06 eV below r²SCAN's, and its conduction-band bottom 0.36 eV above r²SCAN's, whose gap is 7.60 eV with the supercell's settings. These values leave out spin–orbit coupling, which hardly changes the ground state's gap. Unless it is said below, a deep level stays put while those edges move, so its depth changes by that edge's shift.", "The formation energies and levels are from single points in our DFT code with r²SCAN, at the same k-point, on the structures that VASP relaxed: the perfect cell's and the defect's at charges of +1, 0 and −1. The elements' energies are our DFT code's too, as the chemical potentials are. The structures, the spins, the orbitals that decide which states count and the relaxation that follows a capture are VASP's. So are r²SCAN's own gap and band edges above, and the energy by which the perfect crystal traps a carrier, which therefore compares only roughly with the energies here.", "At a charge of +1, it has 7 F at 1.96 to 2.05 Å, where Hf had 7 F at 2.04 to 2.11 Å. At a charge of 0, with one unpaired electron and 93% of the atoms' spin on one Nb, it has 7 F at 2.04 to 2.10 Å, where Hf had 7 F at 2.04 to 2.11 Å. At a charge of −1, with two unpaired electrons and 94% of the atoms' spin on one Nb, it has 7 F at 2.15 to 2.17 Å, where Hf had 7 F at 2.04 to 2.11 Å.", "At a charge of 0 the defect can capture a hole from the valence-band top, which frees 5.50 eV. The atoms then move, by 2.5 amu^½ Å in mass-weighted distance, and give 1.61 eV to phonons, so the emission peaks at 3.89 eV. Of that relaxation, 0.73 eV is the correction for the cell's size, mostly for the ions' polarisation beyond it. The motion and its forces are only those within the cell. By the forces that set off that motion, the phonons' mean energy is 61 meV, and so the Huang–Rhys factor is 26. That makes the band 0.74 eV wide at half its height in the cold, and 0.81 eV at 300 K. The two states' parabolas cross 2.3 eV up, which is the classical barrier to capture without light. Any error in HSE06's gap passes into these energies. Stiff modes rule the phonons' mean energy, so the Huang–Rhys factor is a lower bound. This isn't the light of a transition within Nb's own d or f shells, which wasn't calculated. The hole is taken from its band's edge, though by this method it first traps itself in this crystal, by 1.98 eV, which would lower the zero-phonon line by as much. In our tests in GaN, this method's emission peaks were 0.15 to 0.9 eV too low.", "F₂ is taken as no richer than at 1000 K and 1 bar, and all else is at 0 K. With the Fermi level less than 5.45 eV above the valence-band top, or less than 1.85 eV below the conduction-band bottom, its energy is below zero, so it would form until it had pushed the Fermi level back."]}, "run_times": {"this_property": ["Our DFT code, r²SCAN single point (20 atoms, 36 k-points): 10 s on 4 vCPUs (Intel Xeon).", "Our DFT code, HSE06 single point with band energies (20 atoms, 30 k-points, bands at 2 k-points): 86 s on 16 vCPUs (Intel Xeon).", "Our DFT code, r²SCAN single point with band energies (20 atoms, 72 k-points, bands at 4 k-points): 13 s on 4 vCPUs (Intel Xeon).", "Our DFT code, r²SCAN DFPT Γ-point phonons, permittivity and Born charges with their ground state (20 atoms, 36 k-points, further k-points of its own for the field's response): 45 s on 16 vCPUs (Intel Xeon).", "pydefect, finite-size charge corrections, 13 runs: 1 to 3 s each on 4 vCPUs (AMD EPYC), summing to 25 s.", "Our DFT code, r²SCAN single point, 4 runs (60 atoms, 1 k-point): from 11 s to 32 s (spin-polarised) on 4 vCPUs, summing to 83 s.", "Its runs, timed or not, include those on the perfect crystal, and any on an element, but not those behind its hull of competing phases."]}}